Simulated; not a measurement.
{"formula": "CoCO3", "space_group": "R-3c", "property": "relaxed structure and ground state", "method": {"name": "r²SCAN0", "program": "dft", "in_general": "The crystal is relaxed with density functional theory in a plane-wave PAW code, using r²SCAN0, a hybrid of r²SCAN with a quarter of exact exchange, with spin. DFT starts from a learned potential's guess (PET-MAD or PET-OMat) where that lies near the starting structure, and from the starting structure too where the guess goes far. A few collinear magnetic orders are tried wherever a moment survives, and the relaxation keeps the starting symmetry unless such an order lowers it. All this is at 0 K, for perfectly ordered crystals, without zero-point energy, spin–orbit coupling, a Hubbard U or long-range dispersion forces. Here r²SCAN relaxes each crystal first and searches its magnetic orders. r²SCAN0 then relaxes it again on a coarser k-mesh, and its energy is corrected to the usual mesh by the change that r²SCAN shows between the two. In HSE06, where we tested it, that leaves an error of about 2 meV per atom in an insulator, and up to 20 in a metal. Where both functionals give a crystal no moments and a gap of over 0.15 eV, and r²SCAN shows that the coarser mesh displaces its structure, that is corrected in the same way.", "caveats": ["The hcp Co that was compared keeps the crystal's symmetry. In our tests in HSE06, a state of its d orbitals with lower symmetry lay up to 0.11 eV per atom below that, though still above fcc Co."]}, "notes": ["The hcp Co that was compared keeps the crystal's symmetry. In our tests in HSE06, a state of its d orbitals with lower symmetry lay up to 0.11 eV per atom below that, though still above fcc Co."], "values": {"volume_Å3_per_atom": 9.21, "density_g_per_cm3": 4.29, "formation_energy_eV_per_atom": -1.729, "band_gap_eV": 5.9, "least_direct_gap_eV": 6.29, "magnetic_order": "antiferromagnetic", "net_spin_moment_μB_per_formula_unit": 0.0, "largest_atomic_spin_moment_μB": 2.68}, "structure": {"cell": {"a": 4.637, "c": 14.842}, "sites": [["Co", "6b", 0, 0, 0], ["C", "6a", 0, 0, 0.25], ["O", "18e", 0.2748, 0, 0.25]], "relaxed_in": "r²SCAN0", "starting_structure": "a measured one from the Crystallography Open Database", "before_relaxation": {"space_group": "R-3c", "cell": {"a": 4.662, "c": 14.963}, "sites": [["Co", "6b", 0, 0, 0], ["C", "6a", 0, 0, 0.25], ["O", "18e", 0.2766, 0, 0.25]]}}, "measured": ["Measured at an unlisted temperature: a = 4.662 Å and c = 14.963 Å (Pertlik, Acta Crystallographica C, 1986; COD 9007713). The relaxed volume is 1.9% smaller. In the measured cell, the relaxed fractional coordinates put every atom within 0.01 Å of its measured place."], "notes_on_the_results": {"notes": ["Relaxed CoCO₃: space group R-3c, 10 atoms in the primitive cell, 9.21 Å³ per atom, 4.29 g/cm³", "Neighbours: Co has 6 O at 2.10 Å [CoO₆ octahedron]. C has 3 O at 1.27 Å. O has 1 C at 1.27 Å and 2 Co at 2.10 Å. The shortest Co–Co distance is 3.65 Å.", "Formation energy: −1.729 eV per atom, from hcp Co (space group P6_3/mmc, antiferromagnetic in the lowest state that our search found in r²SCAN0, unlike the real metal), graphite (space group P6_3/mmc) and O₂ molecules.", "Magnetism: antiferromagnetic, with no net moment. Spins are opposed in all of the Co–Co pairs at 3.65 Å and in none at 4.64 Å. The spins form alternating (001) layers, 2.5 Å apart. The moments within atomic spheres, whose radii are about 0.4 of each atom's shortest bond and so grow with it, are Co ±2.68 μB. r²SCAN searched the magnetic orders from seven collinear starts, and its best with opposed spins was then relaxed in r²SCAN0, as were parallel spins. In r²SCAN0 it lies 3.0 meV per Co below them. In r²SCAN itself, the best order with opposed spins lies 10.4 meV per Co below parallel spins.", "r²SCAN had relaxed the crystal to 9.25 Å³ per atom.", "Band gap (r²SCAN0): 5.90 eV, indirect, from the zone-boundary point k = (0, 0.5, 1) to the zone-boundary point k = (0, 0, 1.5). The least direct gap is 6.29 eV, at the zone-boundary point k = (0, 0.5, 1). On this structure r²SCAN's gap is 1.55 eV, and its least direct gap is 1.74 eV. Here k is in the reciprocal axes of the conventional cell."]}, "run_times": {"this_calculation": ["r²SCAN single point, 16 runs: from 4 s (10 atoms, 98 k-points, spin-polarised, light settings) to 15 s (10 atoms, 448 k-points, spin-polarised) on 4 vCPUs (AMD EPYC), summing to 2.4 min.", "r²SCAN relaxation (10 atoms, 108 k-points, spin-polarised, 6 steps): 8 s on 4 vCPUs (AMD EPYC).", "r²SCAN0 single point, 2 runs (10 atoms, 4×4×4 k-mesh, spin-polarised): 13 to 23 s each on 16 vCPUs (AMD EPYC).", "PBEsol+U single point, 4 runs (10 atoms, 25 k-points, spin-polarised): 4 s each on 4 vCPUs (AMD EPYC), summing to 16 s.", "PBEsol+U search for the lowest filling of the orbitals, 2 runs (10 atoms, 25 k-points, spin-polarised, light settings): 5 to 7 s each on 4 vCPUs (AMD EPYC).", "r²SCAN0 single point, 2 runs (10 atoms, 4×4×4 k-mesh, spin-polarised): 33 to 50 s each on 16 vCPUs (AMD EPYC).", "r²SCAN0 relaxation, 2 runs (10 atoms, 4×4×4 k-mesh, spin-polarised, 5 steps): 27 to 29 s each on 16 vCPUs (AMD EPYC).", "r²SCAN single point with band energies, 2 runs (10 atoms, 448 k-points, spin-polarised): 5 s (bands at 69 k-points) and 16 s (bands at 139 k-points) on 16 vCPUs (AMD EPYC).", "r²SCAN0 single point with band energies (10 atoms, 108 k-points, bands at 1 k-point, spin-polarised): 26 s on 16 vCPUs (AMD EPYC).", "Together these used 71 vCPU-minutes."]}}